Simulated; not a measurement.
{"formula": "NdNi2Sb2", "space_group": "P4/nmm", "property": "optical response and colour of a metal", "method": {"name": "r²SCAN", "program": "our DFT code", "known_error": "In our tests on 21 metals, its reflectance near 633 nm missed the measured one by 4 percentage points in the median, but by 19 to 28 in copper, TiN and AuAl₂, and in an earlier test by 38 in VN."}, "notes": ["The spectrum is that of independent particles, without local fields or spin–orbit coupling. The free electrons' damping isn't calculated, but taken as 0.1 eV. The transitions between bands are smeared by 0.1 eV, and their lifetimes, which would smooth peaks and dips, are left out.", "A reflectance is a flat surface's at normal incidence, and the colour is that of its mirror reflection in daylight. They and ε are means over polarisations. The film is free-standing and has that mean ε, and the sunlight is AM1.5G. The sphere is far smaller than the wavelength, and a value for a range is a mean over photon energy.", "The 4f electrons of Nd are held in the core, so every transition from or to them is missing.", "The lowest plasmon is taken as the first energy at which ε₁ rises through zero with an ε₂ under 2, or under 5 if that zero is sharp. The strongest peak of energy loss can lie far higher. Over 8 eV ε₁ often grazes zero, so the plasmon can be many eV wide, and another zero could have counted. Its energy hasn't been tested against measurement.", "The remaining notes are on the crystal's structure and ground state.", "Nd is calculated as trivalent, with its 4f electrons held in the core, so their moment and levels are left out. Its PAW file is pslibrary's, regenerated with an added f projector that was set by agreement with VASP.", "The ground state's values with spin–orbit coupling are our DFT code's without it, plus the changes that VASP finds in r²SCAN, since our DFT code can't add it with our PAW files that hold 4f electrons in the core."], "caution": "The crystal's structure or ground state is in some doubt; see the notes after the results.", "values": {"unscreened_plasma_energy_of_free_electrons_eV": 3.87, "least_unscreened_plasma_energy_over_polarisations_eV": 3.41, "polarisation_of_plasmon_and_onset": "across c", "lowest_plasmon_eV": 15.34, "interband_onset_eV": null, "reflectance_percent": {"450 nm": 46, "550 nm": 51, "633 nm": 53, "650 nm": 53}, "permittivity_at_633_nm": {"ε1": 0.04, "ε2": 19}, "interband_ε2": {"0.5 eV": 50, "0.75 eV": 47, "1 eV": 26, "1.25 eV": 20, "1.5 eV": 20, "2 eV": 18, "3 eV": 11, "5 eV": 8.5}, "colour_CIELAB": {"L*": 77, "a*": -1, "b*": 5, "C*": 5}, "sunlight_absorbed_by_an_opaque_piece_percent": 45, "daylight_through_a_10_nm_film_percent": 27, "width_of_hyperbolic_range_eV": 0.0, "absorption_of_a_small_sphere_in_water_um2_per_um3": {"400 to 700 nm": 17, "700 to 1350 nm": 6.5}, "mean_interband_ε2_from_800_to_2500_nm": 32}, "structure": {"origin_choice": 2, "cell": {"a": 4.454, "c": 9.955}, "sites": [["Nd", "2c", 0.25, 0.25, 0.2385], ["Ni", "2a", 0.75, 0.25, 0], ["Ni", "2c", 0.25, 0.25, 0.6228], ["Sb", "2b", 0.75, 0.25, 0.5], ["Sb", "2c", 0.25, 0.25, 0.8742]], "relaxed_in": "r²SCAN", "starting_structure": "a calculated one from the Materials Project"}, "ground_state": {"method": "r²SCAN", "program": "our DFT code", "energy_above_hull_meV_per_atom": 0, "magnetic_order_without_4f_moments": "none"}, "notes_on_the_results": {"notes": ["The free electrons' plasma energy is 3.87 eV (4.1 across c and 3.4 along c). The plasmon is given for light polarised across c, where the crystal conducts best. That polarisation's ε₁ first rises through zero at 1.40 eV, but with an ε₂ of 23 that is too damped to count as a plasmon. The lowest zero that is sharp, or has little loss, is the plasmon at 15.34 eV.", "Up to 8 eV, the mean ε₂ of the transitions between bands has local peaks of 13 at 3.8 eV and 10 at 5.6 eV. For light polarised across c, the ε₂ of the transitions between bands is already over 1 at 0.3 eV, the lowest energy that is looked at, so no onset is given. A clear window, in which it stays under 1 just above the plasmon, is looked for only where the plasmon lies under 5 eV.", "At 633 nm, by axis, ε is −2.1 + 21i across c and 4.2 + 16i along c. Depending on the polarisation, it reflects 56% across c and 46% along c, a contrast of 10 points.", "The absorption of a small sphere of it in water has no strong, clear peak between 0.5 and 5 eV, but rises to 52 μm² per μm³ by 5 eV. The sphere's plasmon needs ε₁ near −3.5 and a small ε₂.", "From 1.56 eV to 2.97 eV, ε₁ is negative for one polarisation and positive for another, and that is the widest of several such stretches. But to count as hyperbolic it has to be larger in size than ε₂ in both, and no such range is 0.05 eV wide. Within that stretch it comes nearest at 2.41 eV, where ε is −3.0 + 16i across c and 2.8 + 15i along c.", "The remaining notes are on the crystal's structure and ground state.", "Learned potentials relaxed some other structures of this formula and put them higher, and DFT didn't calculate them, so one may still be lower."]}, "run_times": {"this_property": ["Our DFT code, r²SCAN single point with independent-particle optics (10 atoms, 294 k-points, 88 empty bands): 50 min on 4 vCPUs (AMD EPYC)."]}}